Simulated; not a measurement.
{"formula": "Ti2Ta2Ir", "space_group": "I4/mmm", "property": "electric field gradients and quadrupole couplings", "method": {"name": "r²SCAN", "program": "dft", "known_error": "These runs use's own PAW data, which differ from the ground state's."}, "notes": ["The gradients are for atoms at rest. Vzz is the tensor's principal value of largest size. A coupling is the size of eQVzz/h, for the isotope's tabulated quadrupole moment Q (Stone, IAEA, INDC(NDS)-0833, 2021).", "Spin–orbit coupling is left out, which can move the gradients at and beside Ta and Ir. In our tests it moved some heavy elements' by next to nothing, and Bi's in Bi₂Se₃ by over half."], "caution": "Some of these results are doubtful; see the notes after them.", "structure": {"cell": {"a": 3.149, "c": 16.509}, "sites": [["Ti", "4e", 0, 0, 0.4059], ["Ta", "4e", 0, 0, 0.1979], ["Ir", "2a", 0, 0, 0]], "relaxed_in": "r²SCAN", "starting_structure": "a calculated one from the Alexandria database"}, "values": {"sites": {"Ti": {"Vzz_1e21_V_per_m2": 0.07, "asymmetry": 0.0, "isotope": "49Ti", "quadrupole_coupling_size_MHz": 0.408, "highest_NQR_line_MHz": 0.087}, "Ta": {"Vzz_1e21_V_per_m2": 15.4, "asymmetry": 0.0, "isotope": "181Ta", "quadrupole_coupling_size_MHz": 1182, "highest_NQR_line_MHz": 253}, "Ir": {"Vzz_1e21_V_per_m2": -23.9, "asymmetry": 0.0, "Vzz_axis": "along c", "isotope": "191Ir", "quadrupole_coupling_size_MHz": 471, "highest_NQR_line_MHz": 236}}}, "ground_state": {"method": "r²SCAN", "program": "dft", "energy_above_hull_meV_per_atom": 66, "magnetic_order": "none"}, "notes_on_the_results": {"notes": ["By Löwdin's projections in the DFT code, Ir's d orbitals hold 8.00 electrons, and dxy + dx²−y² − (dxz + dyz)/2 − dz² is 0.00, with z along the axis of Vzz. These counts move charge from anions to cations, so they compare only between sites with like neighbours, and to about 0.03 electron. A positive imbalance makes Vzz more positive, but uneven p orbitals, which aren't counted, often outweigh it.", "The gradient at Ir is less sure than the known error says.", "At Ti and Ta, a coarser mesh of k-points may change the gradient by up to a quarter, or by 0.04 × 10²¹ V/m² where it is small."]}, "run_times": {"this_property": ["r²SCAN single point with electric field gradients (5 atoms, 5,400 k-points): 50 s on 4 vCPUs (Intel Xeon).", "r²SCAN single point with electric field gradients on a coarser k-mesh as a check (5 atoms, 2,304 k-points): 24 s on 4 vCPUs (Intel Xeon).", "r²SCAN single point (5 atoms, 1,024 k-points): 11 s on 4 vCPUs (AMD EPYC).", "Together these used 5.7 vCPU-minutes."]}}